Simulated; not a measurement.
{"formula": "CsNa2LiCl4", "space_group": "Cmcm", "property": "effective masses", "method": {"name": "r²SCAN+rVV10 without spin–orbit coupling or phonons, as the bare bands' conductivity masses, averaged over each edge's carriers at 300 K", "program": "The DFT code and BoltzTraP2 26.3.1", "known_error": "We have no test on bands as narrow as its holes', whose masses depend strongly on the functional, and whose real carriers often hop as small polarons, while in our tests the electrons' masses of 12 semiconductors were 8% off HSE06's."}, "notes": ["A carrier's mass is the harmonic mean over directions.", "The distance to the next band is the least at one k-point, among the states within 0.1 eV of the edge.", "The remaining notes are on the crystal's structure and ground state.", "The gap of a halide in r²SCAN+rVV10 is typically 25 to 35% too narrow, by our tests."], "values": {"electron_mass_mₑ": 0.44, "electron_masses_by_direction_mₑ": {"along a": 0.42, "along c": 0.45, "along b": 0.45}, "electron_density_of_states_mass_mₑ": 0.43, "effective_density_of_conduction_states_at_300_K_per_cm3": 7.1e+18, "conduction_bottom_at": "Γ", "distance_to_the_next_conduction_band_eV": 0.73, "hole_mass_mₑ": 3.2, "hole_masses_by_direction_mₑ": {"along c": 1.8, "along b": 4.6, "along a": 6.2}, "hole_density_of_states_mass_mₑ": 3.2, "effective_density_of_valence_states_at_300_K_per_cm3": 1.4e+20, "valence_top_at": "Γ", "distance_to_the_next_valence_band_eV": 0.01}, "structure": {"cell": {"a": 4.096, "b": 14.263, "c": 13.817}, "sites": [["Cs", "4c", 0, 0.1069, 0.25], ["Na", "8f", 0, 0.3701, 0.0471], ["Li", "4c", 0, 0.8346, 0.25], ["Cl", "4a", 0, 0, 0], ["Cl", "4c", 0, 0.4164, 0.25], ["Cl", "8f", 0, 0.254, 0.6115]], "relaxed_in": "r²SCAN+rVV10", "starting_structure": "a calculated one from the Alexandria database"}, "ground_state": {"method": "r²SCAN+rVV10", "program": "dft", "energy_above_hull_meV_per_atom": 20, "magnetic_order": "none"}, "run_times": {"this_property": ["r²SCAN+rVV10 single point with band energies, 6 runs (16 atoms, 24 k-points): from 5 s (bands at 40 k-points) to 25 s (bands at 320 k-points) on 16 vCPUs, summing to 92 s.", "BoltzTraP2, band interpolation and Boltzmann transport (16 atoms, 14 bands, 331 irreducible k-points): 25 s on 4 vCPUs (AMD EPYC).", "Together these used 26 vCPU-minutes."]}}